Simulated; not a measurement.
{"formula": "Rb5NbO4F2", "space_group": "Amm2", "property": "Bader charges", "method": {"name": "r²SCAN, with Bader's analysis of the density", "program": "our DFT code", "known_error": "In our tests on over 100 crystals, our DFT code's and VASP's mean charges of an element differed by 0.01 e in the median, and by about 0.3 e at most, in perchlorates, where our DFT code's match a calculation with all the electrons."}, "notes": ["A Bader charge is not an oxidation state: in a salt it's usually smaller, and in an alloy it also counts how the atoms share the space.", "Our own script averages the atoms' charges, and gives any maximum of the density on a bond between two like atoms of a non-metal or metalloid to those atoms.", "The remaining notes are on the crystal's structure and ground state.", "In a wide-gap oxide of Ti, V, Nb, Ta, Mo or W, the gap in r²SCAN is typically 0 to 15% below the measured edge of absorption, by our tests."], "structure": {"cell": {"a": 8.071, "b": 10.308, "c": 6.561}, "sites": [["Rb", "2a", 0, 0, 0], ["Rb", "8f", 0.2604, 0.1835, 0.4862], ["Nb", "2b", 0.5, 0, -0.0072], ["O", "4c", 0.3129, 0, 0.1578], ["O", "4e", 0.5, 0.1456, 0.8258], ["F", "4d", 0, 0.2148, 0.7504]], "relaxed_in": "r²SCAN", "starting_structure": "a calculated one from the Alexandria database"}, "values": {"mean_charges_e": {"Rb": 0.86, "Nb": 2.61, "O": -1.29, "F": -0.88}, "mean_basin_volumes_Å3": {"Rb": 26.7, "Nb": 12.3, "O": 20.4, "F": 18.7}}, "ground_state": {"method": "r²SCAN", "program": "our DFT code", "energy_above_hull_meV_per_atom": 18, "magnetic_order": "none"}, "notes_on_the_results": {"notes": ["The basins leave out 3% of the cell, where the density is under 0.001 electrons per bohr³."]}, "run_times": {"this_property": ["Our DFT code, r²SCAN single point with Bader charges (12 atoms, 144 k-points): 40 s on 4 vCPUs (Intel Xeon)."]}}